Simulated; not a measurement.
{"formula": "MgPd5Al2", "space_group": "Pbam", "property": "Bader charges", "method": {"name": "r²SCAN, with Bader's analysis of the density", "program": "our DFT code", "known_error": "In our tests on over 100 crystals, our DFT code's and VASP's mean charges of an element differed by 0.01 e in the median, and by about 0.3 e at most, in perchlorates, where our DFT code's match a calculation with all the electrons."}, "notes": ["Sites are numbered by element in the order of the structure's list, and are given only where an element's atoms differ by 0.05 e or more.", "A Bader charge is not an oxidation state: in a salt it's usually smaller, and in an alloy it also counts how the atoms share the space.", "Our own script averages the atoms' charges, and gives any maximum of the density on a bond between two like atoms of a non-metal or metalloid to those atoms.", "Electrons between the atoms, as in an electride, count as an atom's unless the density has a maximum there."], "structure": {"cell": {"a": 5.401, "b": 10.6, "c": 4.079}, "sites": [["Mg", "2a", 0, 0, 0], ["Pd", "2c", 0, 0.5, 0], ["Pd", "4g", 0.0934, 0.2385, 0], ["Pd", "4h", 0.1977, 0.8869, 0.5], ["Al", "4h", 0.1738, 0.6395, 0.5]], "relaxed_in": "r²SCAN", "starting_structure": "a calculated one from the Alexandria database"}, "values": {"mean_charges_e": {"Mg": 1.6, "Pd": -0.99, "Al": 1.68}, "charges_of_unlike_sites_e": {"Pd1": -1.0, "Pd2": -0.88, "Pd3": -1.1}, "mean_basin_volumes_Å3": {"Mg": 5.0, "Pd": 19.3, "Al": 7.5}}, "ground_state": {"method": "r²SCAN", "program": "our DFT code", "energy_above_hull_meV_per_atom": 47, "magnetic_order": "none"}, "run_times": {"this_property": ["Our DFT code, r²SCAN single point with Bader charges (16 atoms, 378 k-points): 28 s on 16 vCPUs (Intel Xeon)."]}}